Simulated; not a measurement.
{"formula": "ZrTi2ZnC", "space_group": "P4/mmm", "property": "relaxed structure and formation energy", "method": {"name": "r²SCAN", "program": "dft", "known_error": "On alloys and other crystals with few anions or none in our tests, it missed measured formation enthalpies by 0.05 eV per atom and volumes by 1.5% on average. Its competing phases and elements may have used any of our builds. Put on one zero, their energies agreed within 0.13 meV per atom in nine of ten, but about one magnetic run in fifty ended in another state."}, "notes": ["A learned potential took the relaxation's first steps, and DFT finished it. No distortion of lower symmetry was looked for, except any that an order of spins or orbitals brings, so the crystal may be unstable against one.", "The hull is built from a list of measured and predicted phases of these elements, in the same method. Most of those were relaxed by a learned potential and then loosely by DFT, which in a few left the potential's cell as it was.", "In our tests the cohesive energies of 22 transition metals missed by 0.4 eV per atom on average, and a compound carries its elements' errors in proportion.", "The states at the Fermi level are averaged over about 0.1 eV.", "Our list of phases has no other structure of this formula, so none was compared."], "caution": "Some of these results are doubtful; see the notes after them.", "structure": {"cell": {"a": 4.182, "c": 4.476}, "sites": [["Zr", "1a", 0, 0, 0], ["Ti", "2e", 0, 0.5, 0.5], ["Zn", "1c", 0.5, 0.5, 0], ["C", "1b", 0, 0, 0.5]], "relaxed_in": "r²SCAN", "before_relaxation": {"source": "a calculated one from the Alexandria database", "space_group": "P4/mmm", "cell": {"a": 4.2, "c": 4.498}, "sites": [["Zr", "1a", 0, 0, 0], ["Ti", "2e", 0, 0.5, 0.5], ["Zn", "1c", 0.5, 0.5, 0], ["C", "1b", 0, 0, 0.5]]}}, "values": {"formation_energy_eV_per_atom": -0.526, "energy_above_hull_meV_per_atom": 55, "cohesive_energy_eV_per_atom": 5.35, "band_gap_eV": 0.0, "states_at_fermi_level_per_eV_per_atom": 0.43, "unenhanced_sommerfeld_coefficient_mJ_per_K2_per_mol_of_atoms": 1.02, "density_g_per_cm3": 5.61, "volume_Å3_per_atom": 15.66, "magnetic_order": "antiferromagnetic", "kind_of_order_is_decided_in_this_method": false, "net_moment_μB_per_formula_unit": 0.0, "dimensions_of_bonding": 3, "is_polar": false, "nearest_neighbours_Å": {"Ti–C": 2.09, "Zr–C": 2.24, "Zr–Zn": 2.96}, "neighbours": {"Zr": "2 C at 2.24 Å (180° apart), 4 Zn at 2.96 Å and 8 Ti at 3.06 Å", "Ti": "2 C at 2.09 Å (180° apart), 4 Ti at 2.96 Å, 4 Zr at 3.06 Å and 4 Zn at 3.06 Å", "Zn": "4 Zr at 2.96 Å and 8 Ti at 3.06 Å [cuboctahedron]", "C": "4 Ti at 2.09 Å and 2 Zr at 2.24 Å [CTi₄Zr₂ octahedron]"}, "lowest_mixture_of_other_formulas": [{"formula": "Ti3C2", "space_group": "Fddd", "share_of_atoms": 0.5, "formation_energy_eV_per_atom": -0.903, "structure_is_from": "Alexandria"}, {"formula": "ZrZn", "space_group": "Pm-3m", "share_of_atoms": 0.4, "formation_energy_eV_per_atom": -0.322, "structure_is_from": "the Materials Project"}, {"formula": "Ti", "share_of_atoms": 0.1}], "energy_above_that_mixture_meV_per_atom": 55}, "notes_on_the_results": {"notes": ["The formation energy is relative to ω-Zr (lower in r²SCAN than its usual form), ω-Ti (lower in r²SCAN than its usual form), hcp Zn and graphite.", "The magnetic order is undecided, since the lowest states are too close to rank with confidence. Only some starts reach its moments, and DFT often gives such a metal moments that the real one lacks, so this one's may not be real."]}, "run_times": {"relaxation_and_ground_state": ["The learned potential PET-MAD, first guess at the structure, which DFT may not use (5 atoms): 12 s on 4 vCPUs (AMD EPYC).", "r²SCAN single point, 13 runs: from 6 s (5 atoms, 392 k-points, spin-polarised, light settings) to 21 s (10 atoms, 200 k-points, spin-polarised, light settings) on 4 vCPUs (AMD EPYC), summing to 2.3 min.", "r²SCAN single point (10 atoms, 576 k-points, spin-polarised): 15 s on 16 vCPUs (AMD EPYC).", "r²SCAN relaxation (5 atoms, 490 k-points, 5 steps): 10 s on 4 vCPUs (AMD EPYC).", "r²SCAN relaxation (10 atoms, 576 k-points, spin-polarised, 4 steps): 23 s on 16 vCPUs (AMD EPYC).", "r²SCAN single point with band energies (10 atoms, 576 k-points, bands at 225 k-points, spin-polarised): 24 s on 16 vCPUs (AMD EPYC).", "Together these used 27 vCPU-minutes."]}}